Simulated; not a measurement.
{"formula": "NaUTiO5", "space_group": "C2/c", "property": "orbital make-up of the electronic states", "method": {"name": "r²SCAN+U (U = 1 eV on uranium and 1.4 eV on Ti), with Löwdin's projections of the states", "program": "dft", "known_error": "We haven't tested it with a U on an f shell, and without a U another choice of orbitals often changes a share by 10 to 60% of itself, and typically moves a centre by 0.1 eV, or by 0.3 for an early metal's d and 0.7 for a metal's p."}, "notes": ["The DFT code projects the states on free atoms' orbitals, made orthogonal by Löwdin's method, and our own script averages over energy, so counts and shares are approximate.", "A shell's centre is the mean energy of the middle 80% of its filled states, over all its element's atoms, and its marks are the means around their 10% and 90% points. Its count includes its share of the bonds, so a formally empty shell has one too.", "What a shell has below the lowest energy that is counted, as in the 2s bands of N, O and F, is left out, so its count can be short.", "Energies are from the valence-band top, and states are counted down to −12 eV. A shell may have gaps between its marks, so its centre is a mean and needn't be a level. Weight in a distant band can pull a mark far out, and the centre too.", "The U lowers the filled states of the shell that it acts on and raises the empty ones, so these figures depend on its size.", "In reality the 5f states of U are much changed by spin–orbit coupling and by correlation, which are left out, so their figures are only a rough guide.", "The shares of the highest filled and the lowest empty state are means over any states that are degenerate with them. Those within 0.3 eV can differ, since a flatter band nearby can outweigh that state.", "The rest of the states lies in shells that aren't named, such as most elements' outer s, or in no orbital, as between the atoms. Most metals' empty p shells aren't projected on, so their neighbours' counts and shares take in part of that weight.", "The d shell of U is wide enough to take in part of the neighbours' states, so its weight in the filled states can be too high.", "The remaining notes are on the crystal's structure and ground state.", "The ground state's moments on uranium are the spins alone, without the orbital moments that spin–orbit coupling brings. The real moments on uranium, and their order, may be quite different, or they may vanish.", "In our tests on UO₂, CeO₂ and CeF₃, the gap in r²SCAN+U was about 1 to 3 eV too narrow (against the measured gaps in Chen and Kaltsoyannis, J. Phys. Chem. C 126, 11426, 2022; Lukens et al., Chemical Science, 2023; and Itoh et al., Journal of Luminescence, 2009).", "With spin–orbit coupling a gap in r²SCAN+U is usually too narrow, so it needn't be nearer the real one than the gap without.", "r²SCAN+U can choose the wrong magnetic order, or give one to a crystal that really has none."], "caution": "The crystal's structure or ground state is in some doubt; see the notes after the results.", "values": {"filled_shells": {"U 6d": {"electrons_per_atom": 1.6, "centre_eV": -3.98, "lower_mark_eV": -4.7, "upper_mark_eV": -2.7}, "U 5f": {"electrons_per_atom": 2.5, "centre_eV": -1.63, "lower_mark_eV": -3.5, "upper_mark_eV": 0.0}, "Ti 3d": {"electrons_per_atom": 2.0, "centre_eV": -3.54, "lower_mark_eV": -4.5, "upper_mark_eV": -2.4}, "O 2p": {"electrons_per_atom": 4.7, "centre_eV": -2.95, "lower_mark_eV": -4.4, "upper_mark_eV": -1.7}}, "shares_within_0.3_eV_of_the_valence_band_top_percent": {"U 5f": 99}, "shares_within_0.3_eV_of_the_conduction_band_bottom_percent": {"U 5f": 79, "Ti 3d": 13, "O 2p": 4, "U 6d": 1, "the rest": 3}, "shares_of_the_highest_filled_state_percent": {"U 5f": 99}, "shares_of_the_lowest_empty_state_percent": {"U 5f": 85, "Ti 3d": 9, "O 2p": 2, "the rest": 4}}, "structure": {"cell": {"a": 7.843, "b": 9.209, "c": 7.997, "beta": 116.92}, "sites": [["Na", "4e", 0, 0.3214, 0.25], ["U", "4a", 0, 0, 0], ["Ti", "4e", 0, 0.6602, 0.25], ["O", "4e", 0, 0.0716, 0.25], ["O", "8f", 0.0466, 0.2262, 0.5877], ["O", "8f", 0.1943, 0.4659, 0.8758]], "relaxed_in": "r²SCAN+U (U = 1 eV on uranium and 1.4 eV on Ti)", "starting_structure": "a calculated one from the Alexandria database"}, "ground_state": {"method": "r²SCAN+U", "program": "dft", "energy_above_hull_meV_per_atom": 37, "magnetic_order": "antiferromagnetic"}, "notes_on_the_results": {"notes": ["The remaining notes are on the crystal's structure and ground state.", "The electrons with a U may settle in several states, and this is the lowest that a search found in this cell."]}, "run_times": {"this_property": ["r²SCAN+U single point with density of states (16 atoms, 100 k-points, 800-point k-mesh for the density of states, spin-polarised): 3.6 min on 16 vCPUs (Intel Xeon)."]}}